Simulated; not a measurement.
{"formula": "MgMoO4", "space_group": "P2/c", "property": "core-level shift in X-ray photoemission", "of": {"line": "O 1s", "reference": "IrO₂, in space group 136"}, "method": {"name": "r²SCAN without spin–orbit coupling, with a core electron taken out of one atom in a supercell of 48 atoms, and the valence electrons relaxed (ΔSCF). Our own script subtracts the reference crystal's result", "program": "VASP 6.6.1, with our DFT code and pydefect 0.10.1 for a charged supercell's images", "known_error": "In our tests on 16 lines of oxides with a gap, 11 shifts were 0.4 to 1.5 eV above the measured ones, by 1.1 on average, and the others, which were Ti's and those of the narrow-gap Bi₂O₂Se, were up to 0.8 below them."}, "notes": ["The hole leaves the supercell charged. The screening part includes a correction of +0.58 eV for its periodic images, with the electrons' permittivity of 4.0 to 5.1 that our DFT code gives in r²SCAN.", "Counted from the valence band's top, as the known error's measurements of such crystals are too, a shift tells as much of that top as of the atom's charge. Counted from the Fermi level, as most spectra are, the line would lie higher by up to that top's real distance from the conduction band. The top is r²SCAN's, whose error differs between kinds of state, so a small shift between two crystals with unlike tops may be the functional's.", "The sites of O are numbered as the structure lists them, and a value without a site is the mean over its atoms.", "A positive shift is a higher binding energy than the reference's. The initial-state part is from the level's depth in the ground state, and the screening part is positive where the hole is screened less well than in the reference. Satellites, vibrations and surfaces are left out.", "The level's depth is from the crystal's own cell, and the screening part from two runs of the supercell with the same settings, with the hole and without. There the hole's atom is a species of its own, and the others may have softer PAW files.", "The reference was calculated at its measured structure.", "The remaining notes are on the crystal's structure and ground state.", "The gap in r²SCAN is typically 20 to 30% too narrow, by our tests."], "caution": "The crystal's structure or ground state is in some doubt; see the notes after the results.", "structure": {"cell": {"a": 4.691, "b": 5.701, "c": 4.884, "beta": 89.98}, "sites": [["Mg", "2e", 0, 0.177, 0.25], ["Mo", "2f", 0.5, 0.6895, 0.25], ["O", "4g", 0.2438, 0.1217, 0.5975], ["O", "4g", 0.2836, 0.3931, 0.0591]], "relaxed_in": "r²SCAN", "starting_structure": "a calculated one from the Materials Cloud three-dimensional crystals database, as copied in the data set Massive Atomic Diversity"}, "values": {"binding_energy_from_the_valence_band_top_eV": 527.98, "binding_energy_shift_eV": -2.02, "initial_state_part_eV": -3.29, "screening_part_eV": 1.27, "binding_energy_from_the_valence_band_top_by_site_eV": {"O1": 528.24, "O2": 527.73}, "binding_energy_shift_by_site_eV": {"O1": -1.76, "O2": -2.27}, "initial_state_part_by_site_eV": {"O1": -3.05, "O2": -3.54}, "screening_part_by_site_eV": {"O1": 1.28, "O2": 1.26}, "counted_from": "the valence band's top", "reference_counted_from": "the Fermi level"}, "ground_state": {"method": "r²SCAN", "program": "our DFT code", "energy_above_hull_meV_per_atom": 6, "magnetic_order": "none"}, "notes_on_the_results": {"notes": ["The remaining notes are on the crystal's structure and ground state.", "The crystal lies 6 meV per atom above another structure of this formula, a measured one (COD 2300504) in space group C2/m."]}, "run_times": {"this_property": ["Our DFT code, r²SCAN DFPT permittivity and Born charges with their ground state (12 atoms, 150 k-points, further k-points of its own for the field's response): 9 s on 16 vCPUs (AMD EPYC).", "pydefect, image-charge correction: 1 s on 4 vCPUs (AMD EPYC).", "Its runs, timed or not, include those on its reference."]}}